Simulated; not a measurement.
{"formula": "WCo2Pt", "space_group": "I-4m2", "property": "optical response and colour of a metal", "method": {"name": "r²SCAN", "program": "dft", "known_error": "In our tests on 21 metals, its reflectance near 633 nm missed the measured one by 4 percentage points in the median, but by 19 to 28 in copper, TiN and AuAl₂, and in an earlier test by 38 in VN."}, "notes": ["The spectrum is that of independent particles, without local fields or spin–orbit coupling. The free electrons' damping isn't calculated, but taken as 0.1 eV. The transitions between bands are smeared by 0.1 eV, and their lifetimes, which would smooth peaks and dips, are left out.", "A reflectance is a flat surface's at normal incidence, and the colour is that of its mirror reflection in daylight. They and ε are means over polarisations. The film is free-standing and has that mean ε, and the sunlight is AM1.5G. The sphere is far smaller than the wavelength, and a value for a range is a mean over photon energy. The dip is the lowest clear local minimum from 390 to 750 nm, and its place is only rough.", "These are the figures of the magnetic order that is given, and can change much with that order. The plasma energy and colour can be far off if the moments are false.", "The lowest plasmon is taken as the first energy at which ε₁ rises through zero with an ε₂ under 2, or under 5 if that zero is sharp.", "The remaining notes are on the crystal's structure and ground state.", "r²SCAN puts the magnetic metals Cr, Fe and Co too low in energy beside many of their compounds, so one that has been made can seem unstable, most of all where that element is among its competing phases.", "r²SCAN can give a metal moments that are too large, or that the real one lacks, and can choose the wrong order."], "structure": {"cell": {"a": 3.708, "c": 7.575}, "sites": [["W", "2a", 0, 0, 0], ["Co", "2b", 0, 0, 0.5], ["Co", "2c", 0, 0.5, 0.25], ["Pt", "2d", 0, 0.5, 0.75]], "relaxed_in": "r²SCAN", "starting_structure": "a calculated one from the Alexandria database"}, "values": {"unscreened_plasma_energy_of_free_electrons_eV": 3.75, "least_unscreened_plasma_energy_over_polarisations_eV": 3.1, "polarisation_of_plasmon_and_onset": "across c", "lowest_plasmon_eV": null, "interband_onset_eV": null, "reflectance_percent": {"450 nm": 62, "550 nm": 56, "633 nm": 55, "650 nm": 56}, "permittivity_at_633_nm": {"ε1": 11, "ε2": 28}, "dip_in_reflectance": {"wavelength_nm": 610, "reflectance_percent": 55}, "interband_ε2": {"0.5 eV": 50, "0.75 eV": 45, "1 eV": 39, "1.25 eV": 36, "1.5 eV": 34, "2 eV": 28, "3 eV": 32, "5 eV": 8.8}, "colour_CIELAB": {"L*": 80, "a*": 1, "b*": -4, "C*": 4}, "sunlight_absorbed_by_an_opaque_piece_percent": 41, "daylight_through_a_10_nm_film_percent": 13, "width_of_hyperbolic_range_eV": 0.0, "absorption_of_a_small_sphere_in_water_um2_per_um3": {"400 to 700 nm": 7.0, "700 to 1350 nm": 3.3}, "mean_interband_ε2_from_800_to_2500_nm": 41}, "ground_state": {"method": "r²SCAN", "program": "dft", "energy_above_hull_meV_per_atom": 77, "magnetic_order": "ferromagnetic"}, "notes_on_the_results": {"notes": ["The free electrons' plasma energy is 3.75 eV (4.0 across c and 3.1 along c). The plasmon is given for light polarised across c, where the crystal conducts best. That polarisation's ε₁ first rises through zero at 0.53 eV, but with an ε₂ of 51 that is too damped to count as a plasmon. That polarisation has no plasmon up to 24 eV.", "Up to 8 eV, the mean ε₂ of the transitions between bands has local peaks of 50 at 0.6 eV and 37 at 2.7 eV. For light polarised across c, the ε₂ of the transitions between bands is already over 1 at 0.3 eV, the lowest energy that is looked at, so no onset is given.", "At 633 nm, depending on the polarisation, it reflects 56% across c and 53% along c, a contrast of 3 points.", "The absorption of a small sphere of it in water has no strong, clear peak between 0.5 and 5 eV, but rises to 56 μm² per μm³ by 5 eV. The sphere's plasmon needs ε₁ near −3.5 and a small ε₂.", "From 2.79 eV to 3.13 eV, ε₁ is negative for one polarisation and positive for another, and that is the widest of several such stretches. But to count as hyperbolic it has to be larger in size than ε₂ in both, and no such range is 0.05 eV wide. Within that stretch it comes nearest at 2.95 eV, where ε is −2.3 + 31i across c and 2.9 + 38i along c."]}, "run_times": {"this_property": ["r²SCAN single point with independent-particle optics (4 atoms, 4,800 k-points, 73 bands, k·p interpolation between the k-points, spin-polarised): 5.4 min on 4 vCPUs (AMD EPYC)."]}}